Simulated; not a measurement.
{"material": "amorphous Al₆₄Si₂₉La₇ oxynitride with 22% N", "family": "silicate glasses and oxynitrides", "design": {"base": "Al", "second": "Si", "second_percent": 29, "third": "La", "third_percent": 7, "fourth": null, "fourth_percent": 0, "nitrogen": 22}, "nominal_atomic_percent": {"Al": 25.79, "La": 2.82, "N": 13.14, "O": 46.57, "Si": 11.68}, "method": "One cell of this glass, which learned potentials quenched from the melt and DFT then relaxed. One cell's values scatter about the glass's. Springs kept the hot anions from pairing. So fast a quench leaves more disorder than a real glass has, and the composition may really crystallise or unmix. VASP then calculated the cells in r²SCAN+rVV10 at one k-point, without spin. A cell counts as relaxed if no force is over 0.15 eV/Å. A learned potential proposes how the ions follow a strain or a field, and directions in which it slides are pinned. That can leave one cell's modulus a fifth too high. The moduli are Voigt's averages, an upper bound. Neighbours are counted within 1.32 times the cation's usual distance to its three nearest anions, and their means are over the cations. The mean bond length averages each kind of bond's median. The formation energy is from the elements' crystals and molecules, whose runs had their own cutoff and k-meshes, with no correction. The electrons' responses are plain r²SCAN's. The spectrum is of independent electrons on a finer mesh, with the empty bands raised by HSE06's shift. Tauc's line is fitted where α is 30,000 to 200,000 per cm, and no gap is given where it ends well below the cells' lowest transitions. The index is at 633 nm, from ε∞ in a finite field, with that spectrum's dispersion.", "check_against_measurements": {"summary": "Against measurements on dense films and bulk glasses of oxides and oxynitrides, this method's mean error, and its root-mean-square error in a change, were: density 1% low and 5% (45 cases); Young's modulus 18% low and 21% (29 cases); index 1% high and 3% (34 cases); dielectric constant κ 3% low and 37% (76 cases); Tauc gap 13% low and 23% (31 cases, and 1 with no value). Over amorphous materials of all sorts, they were 1% high and 2% for 50 bond lengths, and 1% high and 13% for 53 coordination numbers. No formation energy or thermal conductivity was compared.", "properties": {"density": {"bar": "met", "least_change_taken_as_resolved": "12%"}, "Young's modulus": {"bar": "missed, with an error in a change of 21% (23% among films), against a bar of 11% and 64% for predicting no change", "least_change_taken_as_resolved": "26%"}, "refractive index": {"bar": "missed, with an error in a change of 4.1% among films, against a bar of 3.5% and 19% for predicting no change", "least_change_taken_as_resolved": "7%"}, "dielectric constant κ": {"bar": "missed, with an error in a change of 37% (45% among films), against a bar of 15% and 90% for predicting no change", "least_change_taken_as_resolved": "57%"}, "Tauc gap": {"bar": "missed, with an error in a change of 23%, against a bar of 9% and 39% for predicting no change", "least_change_taken_as_resolved": "26%"}, "mean bond length": {"bar": "missed, with an error in a change of 2.7% among films, against a bar of 2% and 22% for predicting no change", "least_change_taken_as_resolved": "4%"}, "mean coordination number": {"bar": "missed, with an error in a change of 13% (15% among films), against a bar of 10% and 69% for predicting no change", "least_change_taken_as_resolved": "17%"}}}, "atoms_in_the_cell": {"Al": 26, "La": 3, "N": 13, "O": 48, "Si": 12}, "density_g_per_cm3": 3.176, "youngs_modulus_gpa": 121.865, "mean_coordination": 4.39, "mean_bond_length_angstrom": 1.849, "formation_energy_ev_per_atom": -2.713, "bulk_modulus_gpa": 86.061, "shear_modulus_gpa": 48.206, "failures": [], "structure_from_the_learned_potential": {"cubic_cell_side_angstrom": 10.811, "positions_angstrom": {"Al": [[1.617, 2.649, 2.712], [8.859, 1.633, 8.73], [1.652, 4.208, 0.452], [9.52, 3.292, 0.868], [2.785, 1.871, 8.625], [7.846, 9.952, 10.134], [9.602, 7.035, 4.922], [5.122, 0.099, 9.576], [10.164, 7.499, 8.003], [3.963, 2.535, 0.55], [3.356, 7.516, 4.87], [5.608, 4.141, 2.677], [8.298, 6.212, 2.002], [6.729, 9.048, 7.638], [5.911, 7.871, 0.769], [7.313, 6.407, 6.878], [4.975, 2.469, 7.237], [0.755, 1.747, 10.618], [2.531, 7.24, 10.372], [2.583, 0.281, 1.977], [6.483, 6.73, 3.912], [4.816, 9.093, 3.533], [4.947, 7.617, 9.043], [6.635, 2.643, 0.464], [7.953, 7.031, 9.885], [1.126, 8.892, 6.084]], "La": [[7.851, 3.366, 5.316], [3.248, 0.59, 5.02], [10.165, 0.042, 4.288]], "N": [[1.273, 10.711, 6.134], [5.349, 1.312, 0.253], [7.946, 7.7, 0.886], [7.929, 1.031, 4.427], [3.147, 2.546, 6.853], [9.444, 5.185, 0.947], [2.498, 2.837, 10.198], [1.364, 0.566, 8.939], [8.06, 2.441, 1.633], [4.15, 10.228, 2.187], [1.859, 3.772, 4.406], [1.32, 5.896, 10.713], [0.486, 2.918, 1.288]], "O": [[6.71, 0.208, 2.327], [3.306, 6.817, 8.688], [10.761, 8.34, 4.962], [2.423, 6.437, 3.91], [7.942, 8.634, 8.902], [0.654, 3.738, 6.562], [9.416, 9.571, 2.697], [10.182, 5.358, 4.834], [5.228, 3.726, 1.021], [4.39, 4.698, 3.77], [8.941, 7.184, 6.654], [3.105, 9.162, 4.342], [6.17, 9.696, 0.209], [7.321, 3.535, 9.997], [3.166, 1.989, 2.023], [10.534, 7.672, 1.227], [2.495, 4.447, 2.007], [1.598, 8.677, 9.998], [6.783, 5.433, 2.624], [7.483, 0.611, 9.273], [5.293, 9.42, 8.587], [9.826, 0.745, 7.571], [9.339, 9.908, 0.141], [9.746, 6.88, 9.624], [8.353, 7.058, 3.661], [7.352, 10.065, 6.415], [0.125, 9.089, 7.673], [6.019, 7.427, 7.43], [2.519, 7.793, 6.426], [5.079, 7.538, 4.739], [1.379, 0.166, 0.65], [6.24, 2.71, 3.484], [2.864, 5.238, 6.599], [6.982, 5.618, 5.376], [3.533, 10.487, 10.206], [8.302, 3.013, 7.698], [4.521, 1.358, 8.502], [9.904, 2.255, 10.058], [5.784, 7.943, 2.53], [4.16, 7.743, 0.018], [10.061, 2.769, 4.483], [1.497, 0.875, 3.33], [7.767, 5.561, 8.382], [5.878, 3.881, 7.68], [5.459, 10.35, 4.662], [5.952, 1.599, 6.09], [0.744, 6.48, 7.689], [6.208, 6.861, 10.065]], "Si": [[0.412, 10.783, 7.608], [2.838, 4.971, 3.489], [1.986, 10.207, 10.093], [2.249, 3.777, 6.211], [10.533, 6.338, 0.252], [7.348, 1.582, 2.902], [2.299, 6.506, 7.44], [0.149, 3.978, 5.003], [5.47, 10.8, 1.331], [7.268, 4.014, 8.501], [6.705, 0.295, 5.37], [9.304, 8.776, 1.315]]}}, "structure_relaxed_by_dft": {"cubic_cell_side_angstrom": 10.794, "positions_angstrom": {"Al": [[1.615, 2.643, 2.703], [8.842, 1.626, 8.707], [1.639, 4.198, 0.451], [9.501, 3.291, 0.859], [2.775, 1.858, 8.615], [7.832, 9.934, 10.119], [9.59, 7.031, 4.908], [5.123, 0.098, 9.562], [10.148, 7.492, 7.981], [3.95, 2.529, 0.543], [3.355, 7.501, 4.872], [5.595, 4.136, 2.667], [8.285, 6.213, 1.992], [6.716, 9.032, 7.63], [5.91, 7.861, 0.768], [7.302, 6.397, 6.861], [4.974, 2.471, 7.234], [0.749, 1.739, 10.6], [2.532, 7.226, 10.356], [2.571, 0.265, 1.986], [6.477, 6.724, 3.902], [4.803, 9.074, 3.529], [4.941, 7.597, 9.031], [6.624, 2.642, 0.471], [7.948, 7.012, 9.868], [1.152, 8.884, 6.056]], "La": [[7.813, 3.366, 5.31], [3.266, 0.61, 5.023], [10.157, 0.049, 4.298]], "N": [[1.293, 10.703, 6.133], [5.344, 1.311, 0.255], [7.939, 7.706, 0.879], [7.918, 1.032, 4.421], [3.146, 2.536, 6.84], [9.424, 5.187, 0.932], [2.484, 2.828, 10.181], [1.352, 0.565, 8.928], [8.054, 2.437, 1.637], [4.138, 10.202, 2.187], [1.85, 3.764, 4.403], [1.325, 5.886, 10.7], [0.477, 2.904, 1.288]], "O": [[6.702, 0.199, 2.315], [3.306, 6.797, 8.68], [10.759, 8.325, 4.947], [2.42, 6.433, 3.898], [7.924, 8.618, 8.892], [0.646, 3.725, 6.564], [9.395, 9.575, 2.696], [10.162, 5.353, 4.828], [5.211, 3.721, 1.015], [4.377, 4.67, 3.775], [8.922, 7.182, 6.633], [3.094, 9.148, 4.351], [6.156, 9.681, 0.198], [7.304, 3.537, 9.988], [3.155, 1.974, 2.013], [10.534, 7.679, 1.225], [2.477, 4.429, 2.01], [1.598, 8.656, 9.96], [6.773, 5.423, 2.616], [7.462, 0.604, 9.245], [5.273, 9.406, 8.566], [9.801, 0.737, 7.541], [9.333, 9.909, 0.134], [9.74, 6.887, 9.606], [8.336, 7.053, 3.653], [7.345, 10.04, 6.402], [0.123, 9.074, 7.647], [6.009, 7.409, 7.424], [2.524, 7.779, 6.426], [5.077, 7.524, 4.737], [1.374, 0.154, 0.655], [6.203, 2.688, 3.465], [2.864, 5.227, 6.588], [6.966, 5.605, 5.361], [3.527, 10.484, 10.185], [8.29, 3.011, 7.683], [4.517, 1.355, 8.488], [9.882, 2.245, 10.034], [5.775, 7.929, 2.527], [4.157, 7.73, 0.029], [10.032, 2.759, 4.483], [1.493, 0.877, 3.338], [7.771, 5.564, 8.37], [5.87, 3.891, 7.67], [5.45, 10.329, 4.657], [5.944, 1.597, 6.087], [0.736, 6.46, 7.673], [6.202, 6.841, 10.052]], "Si": [[0.411, 10.763, 7.592], [2.827, 4.959, 3.488], [1.982, 10.188, 10.073], [2.243, 3.766, 6.205], [10.526, 6.339, 0.25], [7.339, 1.572, 2.897], [2.293, 6.491, 7.435], [0.14, 3.969, 5.001], [5.451, 10.781, 1.329], [7.265, 4.019, 8.491], [6.699, 0.295, 5.362], [9.296, 8.774, 1.312]]}}, "run_times": ["melt and quench on the learned potential PET-MAD-S 1.6 (with VASP's single points, to correct its pressure), 6 runs (97 to 104 atoms): 11,519 to 12,639 s each on 4 vCPUs (AMD EPYC).", "r²SCAN+rVV10 relaxation in VASP, 6 runs (97 to 104 atoms): 310 to 1,273 s each on 16 vCPUs (AMD EPYC).", "r²SCAN response to a field in VASP, 4 runs (97 to 102 atoms): 1,048 to 1,841 s each on 16 vCPUs (AMD EPYC, Intel Xeon).", "r²SCAN+rVV10 force constants in VASP, 4 runs (97 to 102 atoms): 407 to 602 s each on 16 vCPUs (AMD EPYC, Intel Xeon).", "r²SCAN+rVV10 elastic constants in VASP, 6 runs (97 to 104 atoms): 646 to 1,109 s each on 16 vCPUs (AMD EPYC).", "HSE06 levels in VASP, 4 runs (97 to 102 atoms): 155 to 259 s each on 16 vCPUs (AMD EPYC).", "r²SCAN optical spectrum in VASP, 4 runs (97 to 102 atoms): 411 to 943 s each on 16 vCPUs (AMD EPYC, Intel Xeon)."]}